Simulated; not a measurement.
{"formula": "Cu3PdCl8", "space_group": "C2/m", "property": "relaxed structure and formation energy", "method": {"name": "r²SCAN+rVV10", "program": "dft", "known_error": "On crystals of molecules or chains in our tests, it missed measured formation enthalpies by 0.07 eV per atom and volumes by 3% on average. Its competing phases and elements may have used any of our builds. Put on one zero, their energies agreed within 0.13 meV per atom in nine of ten, but about one magnetic run in fifty ended in another state."}, "notes": ["The hull is built from a list of measured and predicted phases of these elements, in the same method. Most of those were relaxed by a learned potential and then loosely by DFT, which in a few left the potential's cell as it was.", "In our tests the cohesive energies of 22 transition metals missed by 0.4 eV per atom on average, and a compound carries its elements' errors in proportion.", "A label such as Cu1 counts that element's sites, in the structure's order.", "The formation energy is relative to fcc Cu, fcc Pd (ferromagnetic in r²SCAN+rVV10, unlike the real metal; the moments lower that metal by about 10 meV per Pd atom) and Cl₂ molecules.", "Our list of phases has no other structure of this formula, so none was compared.", "r²SCAN binds monovalent Cu in halides too weakly against divalent Cu and the metal, by 0.3 to 0.5 eV for each Cu atom in our tests against measurement. So it makes the real CuCl, CuBr and CuI unstable, and halides with less Cu too stable.", "Its gap is called direct or indirect in the zone of the magnetic cell, which is twice as large as the crystal's primitive cell and folds its bands.", "Without a U, the gap in r²SCAN+rVV10 of a compound with moments on an open d shell can be several times too narrow.", "r²SCAN+rVV10 can choose the wrong magnetic order, or give one to a crystal that really has none."], "caution": "Some of these results are doubtful; see the notes after them.", "structure": {"cell": {"a": 13.305, "b": 6.611, "c": 6.728, "beta": 117.06}, "sites": [["Cu", "2a", 0, 0, 0], ["Cu", "4f", 0.25, 0.25, 0.5], ["Pd", "2b", 0, 0.5, 0], ["Cl", "4i", 0.2296, 0, 0.7094], ["Cl", "4i", 0.2532, 0, 0.2685], ["Cl", "8j", -0.0028, 0.2469, 0.233]], "relaxed_in": "r²SCAN+rVV10", "before_relaxation": {"source": "a calculated one from the Alexandria database", "space_group": "C2/m", "cell": {"a": 15.005, "b": 6.679, "c": 7.161, "beta": 112.41}, "sites": [["Cu", "2a", 0, 0, 0], ["Cu", "4f", 0.25, 0.25, 0.5], ["Pd", "2b", 0, 0.5, 0], ["Cl", "4i", 0.2284, 0, 0.6944], ["Cl", "4i", 0.266, 0, 0.2984], ["Cl", "8j", 0.0084, 0.2456, 0.2268]]}}, "values": {"formation_energy_eV_per_atom": -0.766, "energy_above_hull_meV_per_atom": 15, "cohesive_energy_eV_per_atom": 3.04, "band_gap_eV": 0.57, "gap_is_direct": false, "least_direct_gap_eV": 0.62, "density_g_per_cm3": 3.66, "volume_Å3_per_atom": 21.96, "magnetic_order": "antiferromagnetic", "kind_of_order_is_decided_in_this_method": true, "net_moment_μB_per_formula_unit": 0.0, "dimensions_of_bonding": 1, "is_polar": false, "nearest_neighbours_Å": {"Cu–Cl": 2.27, "Pd–Cl": 2.3}, "neighbours": {"Cu1": "6 Cl (4 at 2.28 and 2 at 3.01 Å)", "Cu2": "6 Cl (2 at 2.27, 2 at 2.28 and 2 at 3.01 Å)", "Pd": "6 Cl (4 at 2.30 and 2 at 3.22 Å) [PdCl₄ square, angles 87 to 93°]", "Cl1": "2 Cu at 2.27 Å (94° apart) and 1 Pd at 3.22 Å", "Cl2": "3 Cu (2 at 2.28 and 1 at 3.01 Å, the nearest two 93° apart)", "Cl3": "2 Cu at 2.28 and 3.01 Å and 1 Pd at 2.30 Å"}, "shortest_distances_of_other_pairs_Å": {"Cu–Cu": 3.31, "Cu–Pd": 3.31}, "lowest_mixture_of_other_formulas": [{"formula": "CuCl2", "space_group": "C2/m", "share_of_atoms": 0.75, "formation_energy_eV_per_atom": -0.804, "structure_is_from": "the Materials Project"}, {"formula": "PdCl2", "space_group": "P2_1/c", "share_of_atoms": 0.25, "formation_energy_eV_per_atom": -0.712, "structure_is_from": "the Materials Project"}], "energy_above_that_mixture_meV_per_atom": 15}, "notes_on_the_results": {"notes": ["DFT reaches this structure both by itself and after a learned potential has taken the relaxation's first steps. No distortion of lower symmetry was looked for, except any that an order of spins or orbitals brings, so the crystal may be unstable against one.", "Through its 6 Cl, each Cu shares edges with 4 Cu and 2 Pd. Through its 6 Cl, Pd shares edges with 6 Cu.", "The strongest bonds, judged by their lengths, form chains, and the shortest contact between those is Cu–Cl at 3.01 Å.", "In its magnetic order, a distortion shifts atoms by up to 0.01 Å, which is averaged out in the structure that is given."]}, "run_times": {"relaxation_and_ground_state": ["The learned potential PET-MAD, first guess at the structure, which DFT may not use (12 atoms): 14 s on 4 vCPUs (AMD EPYC).", "r²SCAN+rVV10 single point, 7 runs (12 atoms): from 13 s (48 k-points, light settings) to 40 s (32 k-points, spin-polarised) on 4 vCPUs (Intel Xeon), summing to 2.7 min.", "r²SCAN+rVV10 single point, 19 runs (spin-polarised): from 8 s (12 atoms, 60 k-points, light settings) to 42 s (24 atoms, 36 k-points, light settings) on 16 vCPUs, summing to 6.7 min.", "r²SCAN+rVV10 relaxation, 5 runs (spin-polarised): from 7 s (12 atoms, 36 k-points, 2 steps) to 41 s (12 atoms, 144 k-points, 2 steps) on 16 vCPUs, summing to 2.0 min.", "r²SCAN+rVV10 single point with band energies, 2 runs (24 atoms, 72 k-points, spin-polarised): 57 s (bands at 51 k-points) and 2.9 min (bands at 143 k-points) on 16 vCPUs.", "Together these used 3.5 vCPU-hours."]}}